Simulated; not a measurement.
{"material": "amorphous Si₇₂H₂₃N₅ at 2.150 g/cm³", "nominal_atomic_percent": {"H": 23.0, "N": 5.0, "Si": 72.0}, "how_its_cells_were_made": "Learned potentials (NEPs) cooled 6 melts of about 121 atoms (starting temperature 2000 to 2300 K) at 4.5 to 78 K/ps, at the stated density. Of several coolings of each, the amorphous one of lowest energy was annealed by the learned potential PET-MAD. The amorphous ones were 6 from NEP89. VASP, in r²SCAN+rVV10 without spin, then relaxed each glass's atoms at 0 K. Springs hindered gas molecules from forming while it was hot. The density is an input. So fast a quench leaves far more dangling bonds than a real film has, and the composition may really crystallise or unmix.", "cells": 6, "density": {"method": "It's an input.", "g_per_cm3": 2.15}, "pressure": {"method": "The static pressure at that density, in r²SCAN+rVV10 by our DFT code.", "known_error": "It was within 1.5 GPa of VASP's in 19 films. It depends on the quench, and isn't a prediction of a deposited film's stress.", "gpa": 2.1}, "thermal_conductivity": {"method": "Calculated by the harmonic theory of Allen and Feldman, in r²SCAN+rVV10 without spin, by our plane-wave PAW DFT code. That relaxed each cell's atoms again at its volume, to 0.003 eV/Å, and found its force constants by perturbation theory, at 500 eV and the k-point (¼, ¼, ¼). They were interpolated to 4×4×4 wavevectors, with the long-ranged forces of the Born charges. Those forces are left out in cells 2, 4 and 6, where the filled and empty levels at that k-point, which may be a defect's, lie within 0.5 eV, and the levels there are smeared by 0.05 eV. A mode's diffusivity sums its couplings to the others by the heat flux, and we gave that sum's delta function a Gaussian's standard deviation of 1.1 to 1.2 meV, which is four spacings of the lower half of the modes. The modes have Bose–Einstein statistics, and the structure is frozen at every temperature. Anharmonicity, the long free paths of sound waves, any electrons' heat and a film's interfaces are left out.", "known_error": "It failed its check, and can read far too low. For 17 films of silicon nitride, silicon and carbon at room temperature, it gave a median 0.7 of the measured value, and 0.4 to 1.0 for eight in ten. It told them apart no better than one constant does. Hydrogenated silicon came out at a third of the measured value, and a bulk diamond-like carbon at under a tenth. Three carbon films read 0.8 to 1.5 at room temperature, and 0.4 to 0.9 at 100 K.", "numerical_tests": "In tests on ten networks' cells, more k-points moved the value at 300 K by 1% or less, and the Born charges' forces by up to 3%. Twice the atoms raised silicon's by 11%. VASP's force constants, with our own sum, agreed within about 1% in one cell.", "cautions": ["Some of these results are doubtful; see the notes after them."], "at_300_k_w_per_m_k": 0.568, "its_standard_error_over_the_cells": 0.008, "by_cell_at_300_k_w_per_m_k": {"1": 0.555, "2": 0.581, "3": 0.593, "4": 0.535, "5": 0.575, "6": 0.57}, "thermal_diffusivity_at_300_k_mm2_per_s": 0.329, "by_temperature_w_per_m_k": {"100 K": 0.347, "150 K": 0.448, "200 K": 0.507, "250 K": 0.544, "300 K": 0.568, "400 K": 0.595, "500 K": 0.609, "600 K": 0.617}, "notes_on_the_results": {"cautions": ["In cells 2, 3, 5 and 6, halving or doubling the Gaussian changes the value at 100 K by 11 to 13%."]}}, "minimum_thermal_conductivity": {"method": "Cahill and Pohl's formula, for comparison, with the speeds of sound from Voigt's averages of VASP's r²SCAN+rVV10 elastic constants. For those a learned potential proposed how the ions follow a strain.", "known_error": "For 17 films, the value at 300 K was a median 0.75 of the measured one, and 0.55 to 1.5 for eight in ten. It told them apart no better than one constant does.", "longitudinal_and_transverse_speeds_km_per_s": [6.92, 3.99], "at_300_k_w_per_m_k": 1.1, "at_high_temperature_w_per_m_k": 1.3}, "thermodynamics": {"method": "Our harmonic sums over the same r²SCAN+rVV10 modes of our DFT code, at constant volume.", "known_error": "They weren't checked against measurements. They leave out anharmonicity, expansion, the glass transition and the configurational entropy.", "heat_capacity_j_per_g_k": {"100 K": 0.303, "150 K": 0.476, "200 K": 0.617, "250 K": 0.724, "300 K": 0.802, "400 K": 0.905, "500 K": 0.968, "600 K": 1.01}, "vibrational_entropy_at_300_k_j_per_k_and_mole_of_atoms": 16.6, "zero_point_energy_mev_per_atom": 98.4}, "vibrations": {"method": "Our sums over the same harmonic r²SCAN+rVV10 modes and Allen–Feldman diffusivities of our DFT code, with the cells pooled. A participation ratio is 1 where all atoms share a mode's energy equally.", "known_error": "They weren't checked against measurements. In four cells of various glasses, VASP's wavenumbers agreed within about 5 cm⁻¹ (root mean square). So small a cell describes the lowest band poorly, and overstates a localised mode's participation ratio.", "columns": ["per cent of the modes", "their mean diffusivity in mm²/s", "per cent of the conductivity at 300 K", "their mean participation ratio at Γ", "per cent of the infrared intensity at Γ, by the Born charges of cells 1, 3 and 5"], "by_wavenumber_per_cm": {"0 to 200": [25.0, 0.597, 64.7, 0.43, 1.9], "200 to 400": [21.8, 0.309, 25.4, 0.35, 4.6], "400 to 600": [30.9, 0.099, 9.1, 0.24, 13.3], "600 to 800": [10.1, 0.034, 0.7, 0.05, 36.0], "800 to 1000": [4.0, 0.01, 0.0, 0.03, 23.3], "1000 to 1200": [0.5, 0.003, 0.0, 0.02, 0.9], "1400 to 1600": [0.1, 0.0, 0.0, 0.01, 0.0], "2000 to 2200": [5.6, 0.003, 0.0, 0.01, 15.2], "2200 to 2400": [1.6, 0.002, 0.0, 0.01, 2.7], "3200 to 3400": [0.1, 0.0, 0.0, 0.01, 0.3], "3400 to 3600": [0.1, 0.0, 0.0, 0.01, 0.2]}}, "dielectric_response": {"method": "Perturbation theory in r²SCAN+rVV10 by our DFT code, on a shifted 2×2×2 mesh, with the ions' part from the harmonic modes at Γ. One soft mode can dominate that part in a cell, so these are medians over cells 1, 3 and 5.", "known_error": "These weren't checked against measurements, and defect levels in a quenched cell's gap can inflate them. In 16 cells the electronic constant was a median 7% above that of a method in VASP, and the static one 11%.", "electronic_dielectric_constant": 12.4, "static_dielectric_constant": 14.0, "mean_born_charges_e": {"H": -0.58, "N": -3.26, "Si": 0.41}}, "run_times": ["r²SCAN+rVV10 relaxation, perturbation theory with a field and Allen–Feldman sums in our DFT code, 3 runs (121 to 122 atoms): 2,019 to 2,201 s each on 16 vCPUs (AMD EPYC).", "r²SCAN+rVV10 relaxation, perturbation theory and Allen–Feldman sums in our DFT code, 3 runs (121 atoms): 1,750 to 1,884 s each on 16 vCPUs (AMD EPYC)."]}